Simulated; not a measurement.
{"formula": "MgZn2(AsO4)2", "space_group": "P2_1/c", "property": "refractive index and optical absorption", "method": {"name": "r²SCAN by independent particles, moved to HSE06's gap, without excitons, local fields, phonons or spin–orbit coupling", "program": "dft", "known_error": "In our tests on 54 crystals with direct gaps over 1.2 eV, it missed the refractive index measured below the gap by 3% on average, while Abbe numbers were about a quarter too high, and absorption near the edge was often only half the measured."}, "notes": ["The remaining notes are on the crystal's structure and ground state.", "The gap in r²SCAN is typically 20 to 30% too narrow, by our tests."], "values": {"refractive_index_at_long_wavelengths": 1.69, "electronic_permittivity": 2.87, "refractive_index_at_589_nm": 1.71, "refractive_index_at_589_nm_by_polarisation": {"at 40° from c": 1.7, "along b": 1.71, "at 11° from a": 1.74}, "birefringence_at_long_wavelengths": 0.036, "birefringence_at_589_nm": 0.038, "abbe_number": 50, "onset_of_direct_absorption_at_1_per_μm_eV": 5.38, "onset_above_band_gap_eV": 0.48, "onset_of_direct_absorption_at_10_per_μm_eV": 6.02, "direct_absorption_at_589_nm_per_μm": 0, "efficiency_of_an_ideal_solar_cell_0.5_μm_thick_by_direct_absorption_percent": 0.0}, "structure": {"cell": {"a": 5.296, "b": 8.401, "c": 8.871, "beta": 119.76}, "sites": [["Mg", "2a", 0, 0, 0], ["Zn", "4e", 0.0175, 0.1388, 0.6127], ["As", "4e", 0.3536, 0.6939, 0.3062], ["O", "4e", 0.1762, 0.6278, 0.7436], ["O", "4e", 0.2132, 0.5668, 0.1357], ["O", "4e", 0.2753, 0.6365, 0.4595], ["O", "4e", 0.2847, 0.1982, 0.1155]], "relaxed_in": "r²SCAN", "starting_structure": "a calculated one from the Materials Project"}, "ground_state": {"method": "r²SCAN", "program": "dft", "energy_above_hull_meV_per_atom": 0, "magnetic_order": "none"}, "notes_on_the_results": {"notes": ["Every transition is moved up by 1.32 eV, which makes the least direct gap 5.02 eV, as in HSE06. The band gap in HSE06 is 4.89 eV, and without phonons nothing is absorbed between the two.", "The transition across r²SCAN's least direct gap, at Γ, is weak: its Kane energy 2|p|²/m is 0.02 eV, as a mean over polarisations. That is summed over the 2 transitions within about 0.03 eV of the lowest. The first transition at that point whose mean Kane energy is 1 eV or more lies 0.32 eV higher.", "Direct absorption that is under 1 per μm, but can still matter in a thick piece, begins at the least direct gap of 5.02 eV.", "Some polarisation reaches 1 per μm at 5.34 eV, and at 5.52 eV all of them do, a spread of 0.18 eV. The first polarisation lies at 47° from c and the last along b, 90° apart.", "Up to 12 eV, the mean ε₂, smoothed, has peaks of 1.8 at 7.9 eV and 2.8 at 10.9 eV.", "The onsets share the error of HSE06's gap. In our tests on crystals other than halides to which it gave 4 to 6 eV, HSE06 missed 14 measured band gaps by 0.4 eV on average, nearly always too narrow, and 28 edges of absorption by as much, either way."]}, "run_times": {"this_property": ["HSE06 single point with band energies (26 atoms, 20 k-points, bands at 8 k-points): 43 s on 16 vCPUs (AMD EPYC).", "r²SCAN single point with independent-particle optics, 2 runs (26 atoms, 48 k-points): 40 s (1 k-point for the optics, 44 empty bands) and 11 min (75 empty bands) on 4 vCPUs (AMD EPYC).", "Together these used 58 vCPU-minutes."]}}